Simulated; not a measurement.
{"formula": "SrZnSbF", "space_group": "P4/nmm", "property": "refractive index and optical absorption", "method": {"name": "r²SCAN by independent particles, moved to HSE06's gap, without excitons, local fields, phonons or spin–orbit coupling", "program": "dft", "known_error": "In our test on PbTe, whose gap spin–orbit coupling nearly closes, this method falsely made it a solar cell of 28% efficiency."}, "notes": ["The remaining notes are on the crystal's structure and ground state.", "With spin–orbit coupling a gap in r²SCAN is usually too narrow, so it needn't be nearer the real one than the gap without."], "caution": "Some of these results are doubtful; see the notes after them.", "structure": {"origin_choice": 2, "cell": {"a": 4.295, "c": 9.472}, "sites": [["Sr", "2c", 0.25, 0.25, 0.3619], ["Zn", "2a", 0.75, 0.25, 0], ["Sb", "2c", 0.25, 0.25, 0.8228], ["F", "2b", 0.75, 0.25, 0.5]], "relaxed_in": "r²SCAN", "starting_structure": "a calculated one from the Materials Project"}, "values": {"refractive_index_at_long_wavelengths": 2.91, "electronic_permittivity": 8.48, "refractive_index_at_589_nm": 3.36, "refractive_index_at_589_nm_by_polarisation": {"across c": 3.54, "along c": 2.96}, "birefringence_at_long_wavelengths": 0.302, "birefringence_at_589_nm": 0.578, "abbe_number": null, "onset_of_direct_absorption_at_1_per_μm_eV": 2.63, "onset_above_band_gap_eV": 2.07, "onset_of_direct_absorption_at_10_per_μm_eV": 2.81, "direct_absorption_at_589_nm_per_μm": 0.22, "efficiency_of_an_ideal_solar_cell_0.5_μm_thick_by_direct_absorption_percent": 1.9}, "ground_state": {"method": "r²SCAN", "program": "dft", "energy_above_hull_meV_per_atom": 0, "magnetic_order": "none"}, "notes_on_the_results": {"notes": ["Spin–orbit coupling takes much of HSE06's gap, so this spectrum, which lacks it, may be far from the real one.", "Every transition is moved up by 0.39 eV, which makes the least direct gap 0.56 eV, as in HSE06. That is also its band gap.", "The transition across r²SCAN's least direct gap, at Γ, is forbidden or nearly so: its Kane energy 2|p|²/m is under 0.01 eV. The first transition at that point whose mean Kane energy is 1 eV or more lies 2.09 eV higher.", "Direct absorption that is under 1 per μm, but can still matter in a thick piece, begins at the least direct gap of 0.56 eV.", "Some polarisation reaches 1 per μm at 2.63 eV, and at 2.86 eV all of them do, a spread of 0.24 eV. By axis, it is first reached at 2.63 eV across c and 2.86 eV along c.", "Up to 8 eV, the mean ε₂, smoothed, has peaks of 18 at 3.3 eV and 25 at 4.5 eV.", "Light of 589 nm lies above the direct gap, so the index there is the real part of a complex one, which we haven't tested and which can change fast with the wavelength. The mean index rises by 0.5454 from 656 to 486 nm, for an Abbe number of 4.3, which doesn't count, since the crystal absorbs at or near those wavelengths.", "Sunlight (AM1.5G) offers 64.3 mA/cm² above the band gap of 0.56 eV, of which a film 500 nm thick on a mirror, with no reflection at its front, absorbs 8.5. With only the radiative loss of a perfect absorber with that gap, a film's efficiency would be 1.9%. That is as uncertain as the absorption near the edge.", "The shift exceeds the gap that it corrects, so the strength of the absorption near the edge is uncertain. If p, d or f levels of Sb form a band edge, spin–orbit coupling mixes them, which can brighten a weak or forbidden transition, though not one that parity forbids, and can shrink the spread between polarisations.", "Spin–orbit coupling, which is left out, narrows the least direct gap by 0.23 eV, and may move the onsets by as much. The absorption at 589 nm could then be much stronger. A solar cell's efficiency could be far from this one.", "The onsets share the error of HSE06's gap. In our tests on 27 semiconductors to which it gave under 1 eV, HSE06 missed the measured gap by 0.2 eV on average.", "The remaining notes are on the crystal's structure and ground state.", "In r²SCAN, a gap as narrow as this crystal's is often half the real one, or less."]}, "run_times": {"this_property": ["HSE06 single point (8 atoms, 147 k-points): 27 s on 16 vCPUs (AMD EPYC).", "HSE06 single point with band energies, 5 runs (8 atoms, 147 k-points): from 54 s (bands at 5 k-points) to 1.9 min (bands at 9 k-points) on 16 vCPUs, summing to 6.5 min.", "r²SCAN single point with independent-particle optics, 2 runs (8 atoms, 192 k-points): 7 s (1 k-point for the optics, 21 empty bands) and 3.7 min (44 empty bands) on 4 vCPUs (AMD EPYC).", "Together these used 2.1 vCPU-hours."]}}